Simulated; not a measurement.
{"formula": "CeRhGe3", "space_group": "I4mm", "property": "plasma frequency and Fermi velocity", "method": {"name": "r²SCAN", "program": "The DFT code and BoltzTraP2 26.3.1", "known_error": "In our tests on 28 metals, its plasma frequencies missed the measured ones by 13% in the median and were mostly too high, most of all in the magnets Fe and FeSn, at 1.7 and 2.6 times the measured."}, "notes": ["BoltzTraP2 interpolated the bands from 314 irreducible k-points. The sums over the Fermi surface are at 300 K, without spin–orbit coupling, averaged over magnetic domains. The plasma frequency is Drude's, unscreened. All electrons are taken to have one mean free path λ, which isn't calculated. Correlations that make electrons heavier are left out.", "These are the figures of the magnetic order that is given, and can change much with that order.", "Where Ce's 4f states lie at the Fermi level, their correlation can make the real velocity and plasma frequency far lower.", "The remaining notes are on the crystal's structure and ground state.", "r²SCAN leaves the 4f electron of trivalent Ce at the Fermi level, which can make an insulator a metal. A partly filled 4f shell has several states in r²SCAN, and a calculation can end in one that is up to 0.1 eV per atom above the lowest.", "r²SCAN can give a metal moments that are too large, or that the real one lacks, and can choose the wrong order."], "caution": "The crystal's structure or ground state is in some doubt; see the notes after the results.", "values": {"plasma_frequency_eV": 2.97, "rms_fermi_velocity_1e5_m_per_s": 4.46, "resistivity_times_mean_free_path_1e-16_ohm_m2": 26.5, "lowest_plasma_frequency_eV": 2.77, "highest_plasma_frequency_eV": 3.34, "resistivity_times_mean_free_path_along_best_axis_1e-16_ohm_m2": 21.1, "resistivity_times_mean_free_path_along_worst_axis_1e-16_ohm_m2": 30.4}, "structure": {"cell": {"a": 4.404, "c": 10.053}, "sites": [["Ce", "2a", 0, 0, 0], ["Rh", "2a", 0, 0, 0.3389], ["Ge", "2a", 0, 0, 0.5771], ["Ge", "4b", 0, 0.5, 0.2358]], "relaxed_in": "r²SCAN", "starting_structure": "a calculated one from the Materials Project"}, "ground_state": {"method": "r²SCAN", "program": "dft", "energy_above_hull_meV_per_atom": 0, "magnetic_order": "antiferromagnetic", "kind_of_order_is_decided_in_this_method": false}, "notes_on_the_results": {"notes": ["The plasma frequency is 2.77 eV in the ab plane and 3.34 along c, with a root mean square of 2.97.", "The resistivity times λ is 30.4 × 10⁻¹⁶ Ω m² in the ab plane and 21.1 along c, with a harmonic mean of 26.5.", "The remaining notes are on the crystal's structure and ground state.", "The magnetic order is undecided, since the lowest states are too close to rank with confidence."]}, "run_times": {"this_property": ["r²SCAN single point with band energies, 3 runs (10 atoms, 512 k-points, spin-polarised): from 3.8 min (bands at 134 k-points) to 4.5 min (bands at 314 k-points) on 16 vCPUs (AMD EPYC), summing to 12 min.", "BoltzTraP2, band interpolation and Boltzmann transport, 2 runs (10 atoms, 12 bands): 6 s (134 irreducible k-points) and 7 s (314 irreducible k-points) on 4 vCPUs (AMD EPYC).", "Together these used 3.3 vCPU-hours."]}}